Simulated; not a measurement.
{"formula": "Ba4AgSb3O12", "space_group": "Im-3m", "property": "orbital make-up of the electronic states", "method": {"name": "r²SCAN, with Löwdin's projections of the states", "program": "our DFT code", "known_error": "In our tests on 61 crystals, our DFT code and VASP agreed within 0.05 eV on a centre and 1 point on a share nine times in ten, but another choice of orbitals often changes a share by 10 to 60% of itself, and typically moves a centre by 0.1 eV, or by 0.3 for an early metal's d and 0.7 for a metal's p."}, "notes": ["Our DFT code projects the states on free atoms' orbitals, made orthogonal by Löwdin's method, and our own script averages over energy, so counts and shares are approximate.", "A shell's centre is the mean energy of the middle 80% of its filled states, over all its element's atoms, and its marks are the means around their 10% and 90% points. Its count includes its share of the bonds, so a formally empty shell has one too.", "What a shell has below the lowest energy that is counted, as in the 2s bands of N, O and F, is left out, so its count can be short.", "Energies are from the valence-band top, and states are counted down to −12 eV, or −17 for Ba 5p and Sb 5s. A shell may have gaps between its marks, so its centre is a mean and needn't be a level. Weight in a distant band can pull a mark far out, and the centre too.", "The shares of the highest filled and the lowest empty state are means over any states that are degenerate with them. Those within 0.3 eV can differ, since a flatter band nearby can outweigh that state.", "The rest of the states lies in shells that aren't named, such as most elements' outer s, or in no orbital, as between the atoms. Most metals' empty p shells aren't projected on, so their neighbours' counts and shares take in part of that weight.", "The empty d shell of Ba is projected on for the shares, and not for the counts.", "The d shell of Ba is wide enough to take in part of the neighbours' states, so its weight in the filled states can be too high.", "These states are calculated without spin–orbit coupling, which would split Ba 5p and Sb 5p.", "The remaining notes are on the crystal's structure and ground state.", "r²SCAN puts Cu's and Ag's filled d levels too high, so such a compound's gap is typically 0.8 to 1.5 eV too narrow, and can close."], "values": {"filled_shells": {"Ag 4d": {"electrons_per_atom": 9.8, "centre_eV": -1.77, "lower_mark_eV": -4.2, "upper_mark_eV": -0.3}, "Ba 5p": {"electrons_per_atom": 5.9, "centre_eV": -11.72, "lower_mark_eV": -11.9, "upper_mark_eV": -11.0}, "Sb 5s": {"electrons_per_atom": 0.7, "centre_eV": -8.81, "lower_mark_eV": -10.1, "upper_mark_eV": -4.0}, "Sb 5p": {"electrons_per_atom": 1.1, "centre_eV": -5.65, "lower_mark_eV": -8.2, "upper_mark_eV": -3.0}, "O 2p": {"electrons_per_atom": 5.2, "centre_eV": -3.14, "lower_mark_eV": -6.5, "upper_mark_eV": -1.6}}, "shares_within_0.3_eV_of_the_valence_band_top_percent": {"Ag 4d": 61, "O 2p": 30, "Sb 5s": 2, "Sb 5p": 2, "the rest": 5}, "shares_within_0.3_eV_of_the_conduction_band_bottom_percent": {"Sb 5s": 38, "O 2p": 23, "Ba 5d": 3, "the rest": 36}, "shares_of_the_highest_filled_state_percent": {"Ag 4d": 55, "O 2p": 38, "Sb 5s": 3, "the rest": 3}, "shares_of_the_lowest_empty_state_percent": {"Sb 5s": 38, "O 2p": 19, "Ba 5d": 4, "the rest": 39}}, "structure": {"cell": {"a": 8.362}, "sites": [["Ag", "2a", 0, 0, 0], ["Ba", "8c", 0.25, 0.25, 0.25], ["Sb", "6b", 0, 0.5, 0.5], ["O", "12d", 0.25, 0, 0.5], ["O", "12e", 0.2739, 0, 0]], "relaxed_in": "r²SCAN", "starting_structure": "a calculated one from the Alexandria database"}, "ground_state": {"method": "r²SCAN", "program": "our DFT code", "energy_above_hull_meV_per_atom": 0, "magnetic_order": "none"}, "notes_on_the_results": {"notes": ["The highest energy at which Ba 5p holds most of the states is −11.41 eV, and the next band begins 0.90 eV above that."]}, "run_times": {"this_property": ["Our DFT code, r²SCAN single point with density of states, 2 runs (20 atoms, 5×5×5 k-mesh, 10×10×10 k-mesh for the density of states): 15 s each on 16 vCPUs (AMD EPYC).", "Of these, the runs added for the analysis of the shells (methods run: r²SCAN) used 4.0 vCPU-minutes.", "Of these, the runs added for the analysis of the band edges (methods run: r²SCAN) used 4.0 vCPU-minutes.", "A calculation may also rest on runs that weren't added for it."]}}